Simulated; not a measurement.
{"step": "SiH3N(CH3)2* → N(CH3)2* + SiH3*", "covered_by": "F*, 25 in the cell, or 16.3 a nm²", "face": "NbSi₂(10-12)", "about": "Part of a network of reactions for the thermal atomic layer deposition of NbSi2 on itself. The slab was cut from the crystal at rev-vdW-DF2's lattice (a = 4.810, c = 6.607 Å), and is 7.6 Å thick, with its lowest 52% of atoms held and Si outermost. In rev-vdW-DF2 it had the lowest surface energy, by only 1 to 3%, of 24 endings of 6 low-index faces that aren't polar, each in its smallest cell, at chemical potentials midway between those of the film's equilibria with its two neighbouring solids. In rev-vdW-DF2's tests of this slab with Cl, CO and an adatom, a finer k-mesh than the energies' moved an energy of adsorption by up to 0.006 eV (0.5%), a wider cell (where the site was the same) by 0.01 eV (1.0%), and more held layers by 0.03 eV (2.5%), where the percentages are of those energies' mean size.", "method": "Plane-wave PAW DFT in our DFT code. rev-vdW-DF2 made the structures and vibrations, from starts that learned potentials proposed, and r²SCAN+rVV10, optB88-vdW and RPBE are single points on those structures. optB88-vdW is close kin to rev-vdW-DF2, so their agreement shows little. RPBE has no dispersion, so it binds large fragments too weakly, to the slab and to each other. A star marks what is adsorbed. Energies are electronic, with no zero-point energy unless they say so. PET-MAD ran with D3 dispersion. The slab is Nb27Si60, with its lowest 45 atoms held, in a cell of 1.53 nm² by 25 Å, with a dipole correction. Its k-mesh is 2×2 shifted for structures and 3×3 shifted for energies, which are extrapolated from a Gaussian smearing of 0.2 eV. Each energy had a search for lower electronic states. rev-vdW-DF2's also tested for a magnet, and the other methods have spin only where it found one. In a bond or a structure the slab's atoms are marked (s) and the layer's (l), and z is from the slab's highest atom under the layer alone. Atoms count as bonded within 1.22 times the sum of their covalent radii plus 0.1 Å, and hollows of different stacking aren't told apart. Wavenumbers are with the slab held still, so by the reduced mass the stretch of a bond to one of its atoms is too low, by up to about half where that atom is much the lighter. The layer is held still too, so the stretch of a heavy atom's bond to one of its light atoms can be several times too low. The layer's copies are spectators, and whatever the equation names is added to them. Every structure has that same count, which stay whole on the slab but are arranged anew, and its energy is taken against the layer alone, as its own search arranged it, which needn't be the lowest way. What is added can squeeze the spectators into the rest of a small cell, which can cost more than on a wide face at this coverage. Only a metal atom that is added, bare or in a complex, may bond to spectators, and not if one of its ligands is their like. Any other bond to one counts as another species, and so as another step. Whether such a layer would form, or last at a process's temperature, isn't tested here. Each reactant and product is at its lowest found, in a cell of its own with the whole layer. But SiH3N(CH3)2* was sought by landing the free molecule, so a lower form may lie behind a barrier. A path may pass through such a form, and the values still count from the given one.", "the_layer_alone_in_rev-vdW-DF2": {"copies_by_their_bonds": {"F to 1 Si": 13, "F to 1 Nb and 1 Si": 10, "F to 2 Nb and 1 Si": 2}, "copies_under_a_slab_atom": 3, "it_rebuilds_the_face": "It moves atoms of the slab by up to about 1.6 Å."}, "search": "The learned potential PET-MAD began 36 scans and 80 guesses with the bonds half made, tried tops in 96 further arrangements of the spectators, and refined the lowest. DFT tried 1 of its lowest paths, and a lower one may exist. Moves between sites, of the spectators too, are taken to be faster than the step.", "known_errors": ["Against 15 barriers of small molecules on Ru, Rh, Ir and NiAl, derived from measurements (three are those of functionals that match molecular beams, one of them RPBE), the mean absolute error was 0.41 eV (46% of the mean size) in rev-vdW-DF2, 0.50 (55%) in r²SCAN+rVV10, 0.35 (39%) in optB88-vdW and 0.16 (18%) in RPBE. On average rev-vdW-DF2 put the 7 from the gas 0.56 eV (77%) too low, the 5 splittings on the surface 0.29 eV (31%) too low and the 3 recombinations 0.28 eV (22%) too high. In rev-vdW-DF2, 29 differences between them of over 0.2 eV (0.87 on average) were 58% off, and 86% had the right sign. So rev-vdW-DF2 missed our pass mark (0.2 eV and 25%, with differences under 50% off and 85% right in sign). RPBE met it. Trends between faces are barely tested. No measured case had a halogen, a precursor or a large ligand, or was on Mo or a silicide.", "That check is of clean faces. Among spectators only two values were checked, water's binding among O on Ru and CO's barrier to burning among O on Rh (with 0.44 of a layer, against the measured 0.5), and the mean absolute error was 0.18 eV (20% of the mean size) in rev-vdW-DF2, 0.33 (37%) in r²SCAN+rVV10, 0.18 (21%) in optB88-vdW and 0.27 (30%) in RPBE. These are too few for a pass.", "A lower arrangement may exist. A fragment that is no step's reactant has seldom had such a start.", "Of 161 random states and tops on covered faces, a search twice as long from another seed found one lower by over 0.1 eV for 29 (18%), by 1.12 eV at most, and only a higher one for 25. It found one for 1 of the 2 that had none.", "In 14 random cases with no spin in the narrower cells, VASP's r²SCAN+rVV10 gave the saddles' heights over their two ends within 0.008 eV of this program's on average (1.0% of their mean size), and 0.04 eV at worst."], "outcome": "The top is a saddle that was converged on DFT's forces, with a negative curvature along its mode. DFT relaxations from its two sides gave the structures before and after it. Those could stop at 0.05 eV/Å, so either may be a shelf and no true minimum.", "top_above_the_reactants_eV": {"covered": {"rev-vdW-DF2": 2.34, "r²SCAN+rVV10": 2.06, "optB88-vdW": 2.37, "RPBE": 2.67, "range": "0.61 eV, 26% of their mean size (0.31 eV without RPBE)"}, "clean": {"rev-vdW-DF2": 0.31, "r²SCAN+rVV10": 0.38, "optB88-vdW": 0.31, "RPBE": 0.35}}, "top_above_the_free_molecule_eV": {"covered": {"rev-vdW-DF2": 1.82, "r²SCAN+rVV10": 1.53, "optB88-vdW": 1.68, "RPBE": 2.75, "range": "1.22 eV, 63% of their mean size (0.29 eV without RPBE)", "signs": "agree"}, "clean": {"rev-vdW-DF2": -1.4, "r²SCAN+rVV10": -1.45, "optB88-vdW": -1.21, "RPBE": -0.21}}, "rates": {"about": "By transition-state theory, at kT/h over the highest in free energy of the top and the two sides, with no tunnelling, diffusion or count of equivalent paths. Where two fragments meet, a constant is per site, and is to be multiplied by both coverages. The adsorbate's atoms vibrate harmonically on a rigid slab, with imaginary modes and those under 50 cm⁻¹ raised to that, which understates the entropy of what is loosely bound. They leave out the layer's own vibrations and the entropy of its arrangements. The products apart have no energy here, so no rise to them is counted.", "°C": [200, 300, 400], "forward": {"rev-vdW-DF2_zero_point_change_to_the_top_eV": -0.1, "rev-vdW-DF2_prefactor_over_the_top_at_300_°C_per_s": "8.8e+11", "log10_rate_constant_per_s": {"rev-vdW-DF2": [-12.0, -7.8, -4.8], "r²SCAN+rVV10": [-9.0, -5.3, -2.7], "optB88-vdW": [-12.3, -8.1, -5.0], "RPBE": [-15.5, -10.7, -7.3], "range": [6.5, 5.4, 4.6], "range_without_RPBE": [3.3, 2.8, 2.3]}}, "from_the_gas": {"about": "Of an ideal gas that is trapped at every collision, and then either leaves or takes this step, on 15 sites a nm². It assumes a free way to where the path begins, which may be a ready hole in the layer, so the real chance may be orders of magnitude lower.", "collisions_per_site_and_s_at_10_Pa": [9300.0, 8500.0, 7800.0], "log10_chance_per_collision_if_the_way_in_is_free": {"rev-vdW-DF2": [-23.5, -20.0, -17.6], "r²SCAN+rVV10": [-20.5, -17.6, -15.5], "optB88-vdW": [-22.0, -18.8, -16.5], "RPBE": [-33.4, -28.2, -24.5], "range": [12.9, 10.6, 9.0], "range_without_RPBE": [3.0, 2.4, 2.1]}}}, "in_rev-vdW-DF2": {"apart": {"SiH3N(CH3)2*": "it lies clear of the slab", "SiH3*": "Si to 1 Si"}, "along_the_path": {"before": {"eV_against_the_top_on_the_structures_mesh": -2.56, "parting_N5–Si10_Å": 1.69, "bonded": "H to 1 Si"}, "top": {"eV_against_the_top_on_the_structures_mesh": 0.0, "parting_N5–Si10_Å": 2.59, "bonded": "Si to 1 Si"}, "after": {"eV_against_the_top_on_the_structures_mesh": -0.14, "parting_N5–Si10_Å": 3.77, "bonded": "Si to 1 Si"}}, "at_the_top": {"bonds_to_the_slab_Å": {"Si10–Si(s)": [2.44]}, "own_bonds_Å": {"C1–N5": 1.43, "N5–C6": 1.43, "Si10–H11": 1.48, "Si10–H12": 1.5, "Si10–H13": 1.48}, "bader_charge_e": 0.43, "bader_charges_e": {"C1": 0.34, "N5": -0.82, "C6": 0.34, "Si10": 2.22}, "work_function_eV": {"the_layer_alone": 6.32, "with_it": 5.64}, "moment_of_the_cell_μB": 1.0, "wavenumbers_cm-1": "90i 53 78 97 113 128 141 161 195 227 265 435 453 492 552 779 890 906 934 965 989 1008 1165 1186 1319 1340 1380 1407 1417 1445 2091 2172 2208 2825 2841 2861 2880 3020 3022", "to_the_nearest_spectators_Å": ["H3–F(l) 2.52", "H9–F(l) 2.63", "Si10–F(l) 2.87"], "structure_Å": "C1 0.00 0.00 3.09; H2 0.45 0.85 2.57; H3 -1.08 0.19 3.23; H4 0.42 -0.05 4.12; N5 0.22 -1.22 2.38; C6 -0.41 -2.35 2.97; H7 -0.21 -2.43 4.06; H8 -1.52 -2.23 2.90; H9 -0.12 -3.27 2.46; Si10 2.68 -1.53 1.62; H11 2.21 -2.67 2.44; H12 4.17 -1.70 1.53; H13 2.52 -0.14 2.11; Si(s) 2.22 -1.63 -0.77; F(l) -2.48 -0.42 1.23; F(l) -0.05 -4.96 0.45; F(l) 3.50 -4.17 0.85"}}, "notes": ["SiH3N(CH3)2* is bound differently on the clean face (N to 1 Si; Si to 2 Nb and 1 Si; H to 1 Nb (×2)), so the two faces' values are of unlike states.", "The top's structure and vibrations were found without spin. Its single point has spin, which lowers it by 0.32 eV in rev-vdW-DF2."], "doubts": ["Some of these results are doubtful; see the notes after them."], "notes_on_the_results": {"doubts": ["SiH3N(CH3)2*, with the layer, moves an atom of the slab by about 1.56 Å, so it doesn't simply lie on the face as that was cut.", "On PET-MAD 29 of 112 starts of SiH3N(CH3)2* broke up, so it may split where it reaches the slab, as most of those starts put it in a ready hole in the layer. Its state is only the lowest that stayed whole.", "In rev-vdW-DF2 2 of 3 starts of SiH3N(CH3)2* on the clean face didn't stay as they were. The lowest of those became SiH2N(CH3)2* + H*, 0.33 eV below the given state, which may be short-lived.", "On PET-MAD 14 of 112 starts of SiH3N(CH3)2* on the clean face broke up, so it may split as it lands. Its state is only the lowest that stayed whole.", "SiH3*, with the layer, moves an atom of the slab by about 1.47 Å, so it doesn't simply lie on the face as that was cut.", "The top has a force of 0.40 eV/Å in the run that gave its energy.", "The top, with the layer, moves an atom of the slab by about 1.97 Å, so it doesn't simply lie on the face as that was cut.", "Past the top one product has yet to bond to the surface. DFT didn't follow the rest of the way, so the barrier may be too low."]}, "run_times": ["a search for a fragment's layers with the learned potential PET-MAD (123 atoms): 4,929 s on 16 vCPUs (AMD EPYC).", "anneals by molecular dynamics, and relaxations with a learned potential, and not DFT (112 atoms): 161 s on one shared H100.", "relaxations with a learned potential, and not DFT (112 atoms): 2 s on one shared H100.", "rev-vdW-DF2 relaxation of a slab in our DFT code, 5 runs (112 atoms): 68 to 216 s each on 16 vCPUs (AMD EPYC, Intel Xeon).", "rev-vdW-DF2 single point on a slab in our DFT code, with a search for lower electronic states, 4 runs (112 to 125 atoms): 32 to 1,081 s each on 16 vCPUs (AMD EPYC, Intel Xeon).", "a search for a fragment's poses with the learned potential PET-MAD (100 atoms): 944 s on 16 vCPUs (AMD EPYC).", "a search for a step's saddles with the learned potential PET-MAD, 2 runs (100 to 125 atoms): 413 to 3,522 s each on 16 vCPUs (AMD EPYC, Intel Xeon).", "a search for a fragment's poses among spectators with the learned potential PET-MAD (125 atoms): 2,196 s on 16 vCPUs (Intel Xeon).", "rev-vdW-DF2 search for a saddle and its ends in our DFT code, with the learned potential PET-MAD choosing the steps, 2 runs (125 atoms): 3,221 to 3,826 s each on 16 vCPUs (AMD EPYC, Intel Xeon).", "r²SCAN+rVV10 single point on a slab in our DFT code, with a search for lower electronic states (112 atoms): 146 s on 16 vCPUs (AMD EPYC).", "optB88-vdW single point on a slab in our DFT code, with a search for lower electronic states (112 atoms): 81 s on 16 vCPUs (Intel Xeon).", "RPBE single point on a slab in our DFT code, with a search for lower electronic states (112 atoms): 77 s on 16 vCPUs (Intel Xeon).", "r²SCAN+rVV10 single point on a slab in our DFT code, with a search for lower electronic states (125 atoms): 282 s on 32 vCPUs (AMD EPYC).", "optB88-vdW single point on a slab in our DFT code, with a search for lower electronic states (125 atoms): 230 s on 32 vCPUs (AMD EPYC).", "RPBE single point on a slab in our DFT code, with a search for lower electronic states (125 atoms): 151 s on 32 vCPUs (AMD EPYC).", "rev-vdW-DF2 force constants of an adsorbate by finite differences in our DFT code, 3 runs (125 atoms): 635 to 963 s each on 16 vCPUs (Intel Xeon)."]}